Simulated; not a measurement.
{"formula": "NaSbTeS", "space_group": "R3m", "property": "Mössbauer parameters", "of": {"nucleus": "121Sb"}, "method": {"name": "r²SCAN+rVV10", "program": "dft", "known_error": "In our tests its isomer shifts missed 16 measured ones by 0.5 mm/s on average, and its quadrupole couplings missed 83 measured ones of various elements, three of them Sb's, by 10% in the median."}, "notes": ["The parameters are for atoms at rest. Velocities are for the γ ray of 37.13 keV. The coupling is eQVzz, for the ground level's tabulated quadrupole moment Q of −543 mb (Stone, IAEA, INDC(NDS)-0833, 2021).", "The isomer shift is against InSb, from the density at the nucleus by a straight line that is fitted to the measured shifts of 16 sites. In our tests that line put InSb itself at +0.47 mm/s, and not at zero. How well it ranks similar crystals hasn't been tested.", "Spin–orbit coupling is left out, which can move the gradients at and beside Sb and Te. In our tests it moved some heavy elements' by next to nothing, and Bi's in Bi₂Se₃ by over half.", "The remaining notes are on the crystal's structure and ground state.", "The gap in r²SCAN+rVV10 is typically 20 to 30% too narrow, by our tests.", "With spin–orbit coupling a gap in r²SCAN+rVV10 is usually too narrow, so it needn't be nearer the real one than the gap without."], "structure": {"cell": {"a": 4.162, "c": 21.269}, "sites": [["Na", "3a", 0, 0, 0], ["Sb", "3a", 0, 0, 0.4766], ["Te", "3a", 0, 0, 0.229], ["S", "3a", 0, 0, 0.7395]], "relaxed_in": "r²SCAN+rVV10", "starting_structure": "a calculated one from the Alexandria database"}, "values": {"sites": {"Sb": {"isomer_shift_mm_per_s": -7.84, "quadrupole_coupling_mm_per_s": -0.09, "Vzz_1e21_V_per_m2": 0.195, "asymmetry": 0, "Vzz_axis": "along c"}}}, "ground_state": {"method": "r²SCAN+rVV10", "program": "dft", "energy_above_hull_meV_per_atom": 41, "magnetic_order": "none"}, "notes_on_the_results": {"notes": ["By Löwdin's projections, Sb's valence shell holds 1.95 s and 2.47 p electrons, of which the p orbital along the axis of Vzz holds 0.83 electrons, and the two across it 0.82 each on average. These counts move charge from anions to cations, so they compare only between sites with like neighbours, and to about 0.03 electron. In our tests an imbalance of under 0.2 electron followed the gradient poorly. In a few test crystals an s electron was worth about −19 mm/s of shift, and a p electron +1."]}, "run_times": {"this_property": ["r²SCAN+rVV10 single point with electric field gradients (4 atoms, 392 k-points): 14 s on 4 vCPUs (Intel Xeon).", "r²SCAN+rVV10 single point (4 atoms, 392 k-points): 24 s on 4 vCPUs (Intel Xeon).", "Together these used 2.5 vCPU-minutes."]}}